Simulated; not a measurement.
{"formula": "Ag4(SO4)Te", "space_group": "P2_13", "property": "lattice thermal conductivity", "of": {"temperature_K": 300}, "method": {"name": "the phonons' Boltzmann equation with three-phonon, four-phonon and isotope scattering, and wave-like tunnelling between branches, on forces from r²SCAN", "program": "The DFT code, phono3py 4.13 and FourPhonon 1.3, with our own scripts for the force constants", "known_error": "In our tests near 300 K, some in PBEsol, crystals that were too anharmonic for this method or had imaginary modes came out at 0.3 to 4 times the measured value."}, "notes": ["The crystal is taken as perfectly ordered, and any mixing of its elements on one kind of site, as in a solid solution, would usually lower the conductivity, and greatly if their masses differ widely.", "An element's sites are numbered in the order in which the structure lists them.", "Wavevectors q are in the reciprocal axes of the conventional cell.", "The values leave out spin–orbit coupling.", "The remaining notes are on the crystal's structure and ground state.", "A crystal with this formula and space group has been made, but this one began from another, predicted structure, and needn't have the same arrangement of atoms.", "r²SCAN puts Cu's and Ag's filled d levels too high, so such a compound's gap is typically 0.8 to 1.5 eV too narrow, and can close."], "caution": "Some of these results are doubtful; see the notes after them.", "structure": {"cell": {"a": 8.741}, "sites": [["Ag", "4a", 0.2593, 0.2593, 0.2593], ["Ag", "12b", 0.0418, 0.6524, 0.2756], ["Te", "4a", 0.5709, 0.5709, 0.5709], ["S", "4a", 0.8763, 0.8763, 0.8763], ["O", "4a", 0.9731, 0.9731, 0.9731], ["O", "12b", 0.0299, 0.2627, 0.7106]], "relaxed_in": "r²SCAN", "starting_structure": "a calculated one from the Open Quantum Materials Database"}, "values": {"conductivity_W_per_m_K": null}, "ground_state": {"method": "r²SCAN", "program": "dft", "energy_above_hull_meV_per_atom": 0, "magnetic_order": "none"}, "notes_on_the_results": {"notes": ["The conductivity isn't settled, since the calculation gives its phonons a mean width of 12.1% of their frequencies, which is too wide for the method, whose limit is 8%. That width may be the method's error, since the crystal has stiff bonds, with phonons up to 1138 cm⁻¹, and where such bonds swing, as in a molecular ion, this method can overstate four-phonon scattering. Without four-phonon scattering, whose calculated rates are unsure once they are so high, the mean width would be 6.9%. The fitted force constants give no imaginary phonon.", "The solution itself came to 0.45 W/(m K), as a mean over directions. That and the figures below may be far off, and count as no values. In our tests, crystals that were too anharmonic mostly came out at 0.4 to 0.9 times their measured conductivities, but CuI at 4 times. The force constants were fitted to the forces in 36 randomly displaced supercells, with Born charges found by perturbation theory with r²SCAN.", "The heat capacity is 2.00 MJ/(m³ K). In displacements as large as classical thermal motion's, the cubic forces are 16% of the harmonic ones. The strongest bonds set that figure, which says little of a loosely held atom. Over all the modes, most of which carry little heat, the phonons' widths are on average 12.1% of their frequencies, and would be 6.9% without four-phonon scattering. Four-phonon collisions make 30% of the scattering of those that carry the heat.", "Half of the heat is carried by phonons below 17 cm⁻¹, and nine tenths below 72, in a spectrum that reaches 1138 and whose widest gap runs from 611 to 954. Half is carried by free paths of over 5.9 nm, in modes that hold 0.35% of the heat capacity. Half is carried by phonons that are faster than 1.2 km/s, and half by those that live longer than 4.5 ps. These medians follow whichever modes still carry the heat, so more scattering can raise them.", "By frequency, in steps of 20 cm⁻¹ from zero, the shares of the heat are 52, 25, 9, 7, 2 and 1%, with 4% above 120. By branch, counted from the lowest at each wavevector, the first 6 carry 34, 29, 5, 1, 1 and 1%, and the other 114 together 28%.", "These are the 8 modes with the largest shares of the heat on this mesh of 125 wavevectors, each with its number of equivalent wavevectors, its frequency, speed and lifetime, and their joint share: branch 1 at q = (1/5, 0, 0), ×6, 11 cm⁻¹, 1.5 km/s, 20 ps, 19.3%; branch 2 at q = (1/5, 0, 0), ×6, 12 cm⁻¹, 1.4 km/s, 18 ps, 16.1%; branch 1 at q = (1/5, 1/5, 0), ×12, 15 cm⁻¹, 1.2 km/s, 7.0 ps, 7.6%; branch 2 at q = (1/5, 1/5, 0), ×12, 16 cm⁻¹, 1.2 km/s, 6.0 ps, 6.5%; branch 3 at q = (1/5, 0, 0), ×6, 21 cm⁻¹, 1.6 km/s, 3.3 ps, 3.7%; branch 2 at q = (2/5, 0, 0), ×6, 22 cm⁻¹, 1.3 km/s, 4.5 ps, 2.4%; branch 1 at q = (2/5, 0, 0), ×6, 21 cm⁻¹, 1.3 km/s, 4.5 ps, 2.3%; branch 2 at q = (2/5, 0, 1/5), ×12, 23 cm⁻¹, 0.92 km/s, 4.1 ps, 2.1%. The modes nearest Γ also stand for the longer waves that the mesh misses, so their shares, and those of the lowest frequencies, depend on the mesh. The four-phonon rates are sampled at random, so the lifetime and share of a mode that is scattered mostly that way can be far off.", "It would be 16% higher without four-phonon scattering, the same with one isotope of each element, and the same by relaxation times, which treat every collision as resisting the flow. Tunnelling between modes gives 73% of it, or 0.33 W/(m K), which is left out of the shares of the heat above. Our own correction for the longest sound waves, which phono3py's mesh samples poorly, gives 6% of the conductivity. In grains of 100 nm, whose walls scatter every phonon, it is 0.44 W/(m K), or 98% as much. That includes 0.33 W/(m K) of tunnelling, which was calculated again with the walls' scattering added to the modes' widths. Of the heat in those grains, tunnelling aside, half is carried below 21 cm⁻¹ and nine tenths below 77, and the lowest three branches carry 64%. Tunnelling isn't calculated again for the mean values without four-phonon scattering and with one isotope of each element, but is held at 0.33 W/(m K).", "By the fitted force constants, the lowest optical mode at Γ is 29 cm⁻¹, with 91% of its kinetic energy on Ag (70% on Ag2 and 21% on Ag1); and the lowest mode of the waves that double the cell, at M, is 24 cm⁻¹, with 81% of its kinetic energy on Ag (67% on Ag2 and 14% on Ag1) and 16% on Te. Under 40 cm⁻¹ the fit can be off by tens of cm⁻¹, and can hide a weak instability. A mode can be low because its atoms are heavy, so these shares needn't show which atom is held most loosely.", "At 300 K its phonons are strongly damped. Heat then also shifts their frequencies, which is left out, and can change the value by a third or more. The widths and the four-phonon share may be too high, and the conductivity too low, since the crystal has stiff bonds, with phonons up to 1138 cm⁻¹, and where such bonds swing, as in a molecular ion, this method can overstate four-phonon scattering.", "A separate calculation of its harmonic spectrum, by frozen waves, found no imaginary mode at its own wavevectors."]}, "run_times": {"this_property": ["Drawing of randomly displaced supercells: 3 s on 4 vCPUs (AMD EPYC).", "r²SCAN single point, 40 runs: from 24 s (120 atoms, 4 k-points) to 4.8 min (200 atoms, 2×2×2 k-mesh) on 16 vCPUs, summing to 64 min.", "r²SCAN DFPT permittivity and Born charges with their ground state (40 atoms, 32 k-points, further k-points of its own for the field's response): 3.6 min on 16 vCPUs (Intel Xeon).", "phono3py and FourPhonon, phonon Boltzmann transport with three-phonon scattering and randomly sampled four-phonon processes, after a fit of force constants to given forces (40 atoms, 125 three-phonon q-points): 2.4 min on 16 vCPUs (AMD EPYC).", "Together these used 19 vCPU-hours."]}}